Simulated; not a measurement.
{"material": "amorphous Tb₀.₈Ge₀.₂O₁.₁₆N₀.₂₉ on 4H-SiC", "family": "amorphous insulators on GaN and silicon carbide", "design": {"channel": "4H-SiC", "host": "Tb", "guest": "Ge", "share": 0.2, "nitrogen": 0.2}, "what": "one cell of amorphous Tb₀.₈Ge₀.₂O₁.₁₆N₀.₂₉", "formula": "Tb32Ge8N12O46", "method": "Quenched from the melt with the learned potential PET-MAD, which also gave the vibrations, and relaxed with its cell in r²SCAN (our DFT code). The gap with vibrations is from one snapshot, so its difference from the gap at rest is noisy. A gap is at Γ. It passes over one filled level for every 20 anions, and up to as many empty ones that are spread over fewer than ten atoms. The optical permittivity is from r²SCAN in VASP.", "check_against_measurements": {"summary": "Barriers for holes were compared with 18 photoemission values from three groups, mostly of simple oxides on GaN. A change of insulator within one group's values was 0.63 eV off, against 1.03 eV for predicting no change, but among the metal oxides alone it was hardly better than predicting no change. Barriers for electrons failed the same check (1.6 eV off, no better than no change), and oxynitrides, the interface's own dipole and the other properties are unchecked.", "properties": {"barrier for holes": {"bar": "missed, with an error in a change of 0.63 eV, where 0.5 was allowed and predicting no change gives 1.03", "least_change_taken_as_resolved": "0.65 eV"}}, "failed": {"barrier for electrons": "an error in a change of 1.63 eV, against a bar of 0.50 and 1.60 for predicting no change"}}, "known_limit": "Against 12 measured cases on GaN and SiC, ten of this method's conduction edges were within about 0.8 eV, as often high as low. MgO's was about 3 eV too low, and that of an oxide of Al and Ti 1.5 eV too high. So a change in the barrier for electrons between insulators was no better than predicting none. Where our DFT code holds a lanthanide's 4f shell in the core, it uses pslibrary's PAW files with an added f projector. That projector was set by agreement with VASP, so a repeat in VASP isn't wholly independent.", "caveats": ["The learned potential treated Tb as Y. DFT has Tb with its 4f shell in the core, so the edges leave out any 4f levels.", "By our own rule, a cell is partly crystallised if its cations' strongest Bragg peak is over half a perfect crystal's. Glassy ones have 0.15 to 0.4 of it, and some lie between.", "The hybrid's gaps of these glasses can miss those of real films by about 2 eV either way. Silica's is 9.9 eV against a measured 8.9 (Afanas'ev and Stesmans, 2000), and MgO's barriers on GaN are 2.3 eV for holes and 0.1 for electrons, against a measured 1.2 and 2.8 (Supardan and colleagues, 2019)."], "quench_ps": 13.8, "partly_crystallised": false, "density_g_cm3": 7.338, "optical_permittivity_zz": 4.106, "gap_ev": {"r2scan": 2.493, "hse06": 3.364, "dielectric_dependent_pbe0": 4.046, "dielectric_dependent_pbe0_with_vibrations": 3.704}, "cations": {"Ge": {"anions_around": 4.0, "median_bond_angstrom": 1.814}, "Tb": {"anions_around": 6.344, "median_bond_angstrom": 2.339}}, "largest_force_left_ev_angstrom": 0.062, "structure_from_learned_potential": {"lattice_angstrom": [[11.396, 0.0, 0.0], [0.0, 11.396, 0.0], [0.0, 0.0, 11.396]], "sites_fractional": [["O", 0.0504, 0.0897, 0.6697], ["Tb", 0.6145, 0.2005, 0.1169], ["Ge", 0.0059, 0.5433, 0.9583], ["N", 0.5129, 0.6839, 0.2356], ["Tb", 0.2827, 0.0444, 0.2329], ["Tb", 0.794, 0.3925, 0.8121], ["O", 0.965, 0.4956, 0.399], ["O", 0.1248, 0.1627, 0.9014], ["Tb", 0.273, 0.2575, 0.979], ["O", 0.9218, 0.0686, 0.4613], ["O", 0.7259, 0.1178, 0.6514], ["O", 0.1548, 0.3955, 0.2638], ["O", 0.1, 0.0079, 0.2779], ["N", 0.7529, 0.5351, 0.1911], ["Tb", 0.8737, 0.7046, 0.1699], ["Tb", 0.1487, 0.8128, 0.3255], ["O", 0.6201, 0.5372, 0.408], ["O", 0.2078, 0.1905, 0.3684], ["O", 0.7505, 0.9788, 0.3166], ["Ge", 0.6919, 0.9658, 0.6894], ["Tb", 0.1598, 0.4798, 0.4437], ["Tb", 0.4161, 0.9411, 0.5363], ["N", 0.7906, 0.9274, 0.8067], ["O", 0.9684, 0.9675, 0.0294], ["O", 0.7346, 0.5318, 0.6609], ["Tb", 0.8058, 0.7187, 0.8263], ["O", 0.8782, 0.7286, 0.6011], ["O", 0.6701, 0.2503, 0.2885], ["O", 0.1869, 0.3461, 0.591], ["Tb", 0.9869, 0.2654, 0.0131], ["N", 0.3345, 0.9383, 0.9152], ["Tb", 0.9141, 0.036, 0.2189], ["O", 0.5051, 0.7848, 0.4631], ["Tb", 0.9062, 0.533, 0.576], ["N", 0.1264, 0.4245, 0.9657], ["O", 0.6407, 0.7373, 0.7387], ["O", 0.7366, 0.7321, 0.3412], ["Tb", 0.8766, 0.8714, 0.4552], ["Ge", 0.7384, 0.4804, 0.0438], ["O", 0.5013, 0.5749, 0.5989], ["Tb", 0.5374, 0.183, 0.7501], ["Tb", 0.0852, 0.7553, 0.6818], ["Ge", 0.1083, 0.2486, 0.2583], ["O", 0.0884, 0.9002, 0.8178], ["Tb", 0.6726, 0.1302, 0.4383], ["Tb", 0.1202, 0.4378, 0.7423], ["O", 0.3572, 0.2025, 0.8158], ["Tb", 0.1802, 0.5415, 0.1527], ["O", 0.8776, 0.2191, 0.8542], ["O", 0.2543, 0.8472, 0.1485], ["Tb", 0.659, 0.7031, 0.5571], ["Tb", 0.8979, 0.2027, 0.6101], ["O", 0.9582, 0.8268, 0.2817], ["N", 0.4074, 0.138, 0.092], ["O", 0.2149, 0.7131, 0.8637], ["N", 0.955, 0.2381, 0.2265], ["Tb", 0.831, 0.3691, 0.3186], ["Tb", 0.1196, 0.0422, 0.4849], ["O", 0.1105, 0.5794, 0.6047], ["Tb", 0.3344, 0.2613, 0.5073], ["N", 0.0414, 0.6574, 0.073], ["O", 0.5196, 0.234, 0.5558], ["Tb", 0.5899, 0.8769, 0.3053], ["O", 0.5764, 0.0774, 0.9241], ["Ge", 0.3461, 0.8093, 0.8205], ["O", 0.782, 0.7719, 0.0225], ["Tb", 0.4228, 0.6108, 0.4148], ["Ge", 0.4478, 0.0204, 0.9953], ["Tb", 0.9562, 0.0388, 0.842], ["Ge", 0.6463, 0.6143, 0.2765], ["Tb", 0.5574, 0.5692, 0.7794], ["Tb", 0.7179, 0.9481, 0.9914], ["O", 0.1728, 0.1918, 0.1297], ["O", 0.6497, 0.3574, 0.0221], ["N", 0.886, 0.4378, 0.0001], ["O", 0.7024, 0.5609, 0.9129], ["Tb", 0.2254, 0.061, 0.766], ["O", 0.6065, 0.3631, 0.7553], ["N", 0.977, 0.6035, 0.8121], ["Tb", 0.4162, 0.7501, 0.0834], ["N", 0.7847, 0.3202, 0.4996], ["N", 0.4378, 0.695, 0.8822], ["O", 0.2975, 0.8438, 0.6785], ["O", 0.2822, 0.93, 0.3945], ["Ge", 0.3136, 0.5777, 0.8905], ["O", 0.533, 0.913, 0.0918], ["O", 0.5097, 0.0315, 0.3842], ["O", 0.3333, 0.5719, 0.0507], ["O", 0.0722, 0.8532, 0.5078], ["Tb", 0.6155, 0.4035, 0.5542], ["O", 0.2295, 0.6323, 0.3312], ["O", 0.9491, 0.3796, 0.6894], ["Tb", 0.1157, 0.8432, 0.0016], ["O", 0.2887, 0.0849, 0.5863], ["O", 0.7704, 0.0967, 0.0906], ["O", 0.3549, 0.4358, 0.4334], ["O", 0.705, 0.9033, 0.5469], ["O", 0.5364, 0.9883, 0.6929]]}, "structure_after_r2scan": {"lattice_angstrom": [[11.27, 0.216, -0.321], [0.216, 11.387, 0.035], [-0.321, 0.035, 11.599]], "sites_fractional": [["O", 0.0846, 0.1297, 0.6625], ["Tb", 0.6057, 0.2122, 0.116], ["Ge", 0.0039, 0.5487, 0.9326], ["N", 0.5165, 0.673, 0.2362], ["Tb", 0.3089, 0.0538, 0.2479], ["Tb", 0.7829, 0.3686, 0.8095], ["O", 0.9729, 0.4217, 0.4551], ["O", 0.1042, 0.1915, 0.8923], ["Tb", 0.2569, 0.2735, 0.9947], ["O", 0.9704, 0.0638, 0.4244], ["O", 0.8185, 0.0785, 0.6101], ["O", 0.1477, 0.4153, 0.2771], ["O", 0.1489, 0.9678, 0.1903], ["N", 0.773, 0.5452, 0.1836], ["Tb", 0.8665, 0.727, 0.1607], ["Tb", 0.1586, 0.8185, 0.3237], ["O", 0.6562, 0.5329, 0.4037], ["O", 0.1999, 0.1804, 0.355], ["O", 0.7484, 0.9914, 0.3256], ["Ge", 0.726, 0.9696, 0.6701], ["Tb", 0.1632, 0.482, 0.4662], ["Tb", 0.4434, 0.9374, 0.5529], ["N", 0.8179, 0.9169, 0.79], ["O", 0.9593, 0.0079, 0.0158], ["O", 0.7288, 0.5151, 0.6647], ["Tb", 0.7852, 0.7281, 0.8508], ["O", 0.872, 0.72, 0.5771], ["O", 0.6454, 0.2582, 0.2882], ["O", 0.206, 0.3267, 0.5742], ["Tb", 0.9459, 0.221, 0.032], ["N", 0.3325, 0.9192, 0.9398], ["Tb", 0.9127, 0.0418, 0.2369], ["O", 0.5042, 0.7827, 0.4544], ["Tb", 0.9148, 0.5278, 0.6116], ["N", 0.1601, 0.4642, 0.9023], ["O", 0.6274, 0.735, 0.7354], ["O", 0.7436, 0.741, 0.3277], ["Tb", 0.8784, 0.8755, 0.4537], ["Ge", 0.7662, 0.4789, 0.0403], ["O", 0.5025, 0.581, 0.587], ["Tb", 0.5054, 0.1897, 0.7515], ["Tb", 0.0584, 0.7525, 0.6927], ["Ge", 0.0945, 0.2731, 0.262], ["O", 0.095, 0.9274, 0.8169], ["Tb", 0.6645, 0.1363, 0.4421], ["Tb", 0.1366, 0.326, 0.7435], ["O", 0.3265, 0.2254, 0.8218], ["Tb", 0.1757, 0.5733, 0.169], ["O", 0.8208, 0.184, 0.8724], ["O", 0.2413, 0.7569, 0.1507], ["Tb", 0.6661, 0.6961, 0.5577], ["Tb", 0.9388, 0.2359, 0.534], ["O", 0.9633, 0.8399, 0.2822], ["N", 0.3932, 0.1498, 0.0909], ["O", 0.1895, 0.7243, 0.8724], ["N", 0.9402, 0.2467, 0.2461], ["Tb", 0.8007, 0.3761, 0.3255], ["Tb", 0.145, 0.0307, 0.5067], ["O", 0.1083, 0.5822, 0.615], ["Tb", 0.349, 0.2448, 0.4818], ["N", 0.019, 0.6554, 0.0564], ["O", 0.5266, 0.2256, 0.5639], ["Tb", 0.5861, 0.8798, 0.3105], ["O", 0.5627, 0.0662, 0.9443], ["Ge", 0.3291, 0.7978, 0.833], ["O", 0.7621, 0.8157, 0.0256], ["Tb", 0.4254, 0.6098, 0.4045], ["Ge", 0.4384, 0.0163, 0.0187], ["Tb", 0.9543, 0.0679, 0.7873], ["Ge", 0.6612, 0.616, 0.2727], ["Tb", 0.5513, 0.5657, 0.7723], ["Tb", 0.7567, 0.9991, 0.9625], ["O", 0.1382, 0.2297, 0.1238], ["O", 0.6801, 0.3542, 0.0276], ["N", 0.9078, 0.4249, 0.9796], ["O", 0.6991, 0.5612, 0.9196], ["Tb", 0.2396, 0.0503, 0.7785], ["O", 0.5846, 0.3614, 0.7569], ["N", 0.9473, 0.6207, 0.8008], ["Tb", 0.4139, 0.7334, 0.0836], ["N", 0.7605, 0.3, 0.4946], ["N", 0.4042, 0.6561, 0.875], ["O", 0.3139, 0.8626, 0.6967], ["O", 0.282, 0.9343, 0.4085], ["Ge", 0.2669, 0.5796, 0.9136], ["O", 0.478, 0.9195, 0.1427], ["O", 0.4855, 0.0443, 0.3858], ["O", 0.3249, 0.5466, 0.0593], ["O", 0.0721, 0.8562, 0.5225], ["Tb", 0.5995, 0.4034, 0.5492], ["O", 0.2274, 0.6331, 0.3548], ["O", 0.9451, 0.3456, 0.7031], ["Tb", 0.113, 0.875, 0.0149], ["O", 0.3254, 0.0883, 0.6114], ["O", 0.7759, 0.1202, 0.1078], ["O", 0.3896, 0.4234, 0.4408], ["O", 0.6887, 0.8985, 0.5354], ["O", 0.5778, 0.0189, 0.6913]]}, "run_times": ["r²SCAN and HSE06 on the channel's crystal in our DFT code (8 atoms): 8 s on 16 vCPUs (Intel Xeon).", "melt, quench and vibrations of the glass with PET-MAD, 6 runs (98 atoms): 999 to 2,184 s each on 4 vCPUs (AMD EPYC, Intel Xeon).", "r²SCAN relaxation of the glass in our DFT code, 6 runs (98 atoms): 214 to 774 s each on 16 vCPUs (AMD EPYC, Intel Xeon).", "levels of the glass in our DFT code, once with HSE06 and twice with dielectric-dependent PBE0, 6 runs (98 atoms): 334 to 624 s each on 16 vCPUs (Intel Xeon).", "melt and quench of the insulator on the channel with PET-MAD, 10 runs (277 atoms): 549 to 6,176 s each on 16 vCPUs (AMD EPYC, Intel Xeon).", "r²SCAN relaxation of the stack in our DFT code, 10 runs (373 atoms): 424 to 878 s each on 16 vCPUs (AMD EPYC, Intel Xeon)."]}